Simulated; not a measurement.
{"material": "amorphous Ge₃₇Se₆₃", "family": "infrared chalcogenide glasses", "design": {"base": "Ge", "second": "Se", "second_percent": 63, "third": null, "third_percent": 0, "fourth": null, "fourth_percent": 0}, "nominal_atomic_percent": {"Ge": 37.0, "Se": 63.0}, "method": "A learned potential (a NEP) cooled 6 melts of about 100 atoms (starting temperature 1200 K) at 0.7 K/ps, under 0.3 GPa, and another, PET-MAD, annealed them. r²SCAN+rVV10 then relaxed each glass's atoms and volume at 0 K. The melts were cooled under a load, which was chosen to bring six trial glasses near their measured densities. So fast a quench leaves more disorder than a real glass has, and the composition may really crystallise or unmix. VASP then calculated the cells in r²SCAN+rVV10 at one k-point, without spin. A learned potential proposes how the ions follow a strain or a field, and directions in which it slides are pinned. That can leave one cell's modulus a fifth too high. The moduli are Voigt's averages, an upper bound. Neighbours are counted within 0.4 Å of the sum of their covalent radii but not across four-membered rings, and their means are over the atoms. The mean bond length averages each kind of bond's median. The formation energy is from the elements' crystals and molecules, with no correction. The electrons' responses are plain r²SCAN's. The spectrum is of independent electrons on a finer mesh, with the empty bands raised by HSE06's shift. Tauc's line is fitted where α is 100,000 to 400,000 per cm. The index is at 1550 nm, from that spectrum alone. The index leaves out the defects' absorption, below the Tauc gap or under 0.25 eV in r²SCAN. A nearly gapless cell's index can be a fifth from the others'.", "check_against_measurements": {"summary": "Against measurements on chalcogenide films and glasses, this method's mean error, and its root-mean-square error in a change, were: density 3% low and 4% (32 cases, and 1 with no value); Young's modulus 14% low and 20% (32 cases); index 7% high and 11% (18 cases); dielectric constant κ 4% high and 24% (8 cases, and 2 with no value); Tauc gap 22% low and 29% (27 cases). Over amorphous materials of all sorts, they were 1% high and 2% for 50 bond lengths, and 1% high and 13% for 53 coordination numbers. Between like materials the Tauc gap did no better than predicting no change. There were too few cases to judge dielectric constant κ. No formation energy or thermal conductivity was compared.", "properties": {"density": {"bar": "met", "least_change_taken_as_resolved": "10%"}, "Young's modulus": {"bar": "missed, with an error in a change of 20%, against a bar of 13% and 44% for predicting no change", "least_change_taken_as_resolved": "22%"}, "refractive index": {"bar": "missed, with an error in a change of 11%, against a bar of 3.5% and 22% for predicting no change", "least_change_taken_as_resolved": "13%"}, "mean bond length": {"bar": "missed, with an error in a change of 2.7% among films, against a bar of 2% and 22% for predicting no change", "least_change_taken_as_resolved": "4%"}, "mean coordination number": {"bar": "missed, with an error in a change of 13% (15% among films), against a bar of 10% and 69% for predicting no change", "least_change_taken_as_resolved": "17%"}}, "failed": {"Tauc gap, between like materials": "an error in a change of 29%, against a bar of 9% and 24% for predicting no change"}}, "remarks": ["Tauc's line is fitted to the cells' mean r²SCAN spectrum of independent electrons, raised by that much, where α is 100,000 to 400,000 cm⁻¹."], "density_g_per_cm3": {"mean": 4.328, "standard_error": 0.035, "cells": 6}, "youngs_modulus_gpa": {"mean": 19.196, "standard_error": 0.637, "cells": 6}, "refractive_index": {"mean": 2.661, "standard_error": 0.036, "cells": 4}, "static_dielectric_constant": {"mean": 10.95, "standard_error": 0.314, "cells": 4}, "tauc_gap_ev": {"mean": 1.338, "standard_error": 0.064, "cells": 4}, "mean_coordination": {"mean": 2.71, "standard_error": 0.004, "cells": 6}, "mean_bond_length_angstrom": {"mean": 2.393, "standard_error": 0.001, "cells": 6}, "formation_energy_ev_per_atom": {"mean": -0.192, "standard_error": 0.002, "cells": 6}, "neighbours": {"Ge": {"Ge": {"number": 0.072, "median_distance_angstrom": 2.534}, "Se": {"number": 3.617, "median_distance_angstrom": 2.392}}, "Se": {"Ge": {"number": 2.124, "median_distance_angstrom": 2.392}}}, "spectrum": {"note": "Near and below the gap it includes the defect states that so fast a quench leaves.", "photon_energy_ev": [0.3, 0.8, 1.3, 1.8, 2.3, 2.8, 3.3, 3.8, 4.3], "epsilon_2": [0.0, 0.0, 0.062, 1.028, 2.626, 4.106, 5.152, 5.932, 6.988]}, "notes_on_the_results": {"remarks": ["HSE06's highest filled and lowest empty levels at Γ, which may be a defect's, lie 1.42, 1.37, 1.70, 1.24 eV apart in the cells. It puts the six levels on each side of the gap 0.50 eV further apart, on average, than r²SCAN does.", "The cells' own indices are 2.682, 2.697, 2.552, 2.712, and those cells' mean density is 4.329 g/cm³."]}, "run_times": ["melt and quench on a learned NEP in LAMMPS, and an anneal on PET-MAD-S 1.6, 6 runs (100 atoms): 695 to 2,226 s each on 4 vCPUs (AMD EPYC, Intel Xeon).", "r²SCAN+rVV10 relaxation in VASP, 6 runs (100 atoms): 314 to 1,450 s each on 16 vCPUs (AMD EPYC, Intel Xeon).", "r²SCAN response to a field in VASP, 4 runs (100 atoms): 1,008 to 1,135 s each on 16 vCPUs (Intel Xeon).", "r²SCAN+rVV10 force constants in VASP, 4 runs (100 atoms): 441 to 494 s each on 16 vCPUs (AMD EPYC, Intel Xeon).", "r²SCAN+rVV10 elastic constants in VASP, 6 runs (100 atoms): 695 to 1,020 s each on 16 vCPUs (AMD EPYC, Intel Xeon).", "HSE06 levels in VASP, 4 runs (100 atoms): 159 to 249 s each on 16 vCPUs (AMD EPYC, Intel Xeon).", "r²SCAN optical spectrum in VASP, 4 runs (100 atoms): 367 to 663 s each on 16 vCPUs (AMD EPYC, Intel Xeon)."]}